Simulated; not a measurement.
{"formula": "MoN", "space_group": "P6_3mc", "property": "relaxed structure and ground state", "method": {"name": "RPBE", "program": "dft", "in_general": "The crystal is relaxed with density functional theory in a plane-wave PAW code, using RPBE, a GGA functional, with spin. DFT starts from a learned potential's guess (PET-MAD or PET-OMat) where that lies near the starting structure, and from the starting structure too where the guess goes far. A few collinear magnetic orders are tried wherever a moment survives, and the relaxation keeps the starting symmetry unless such an order lowers it. All this is at 0 K, for perfectly ordered crystals, without zero-point energy, spin–orbit coupling, a Hubbard U or long-range dispersion forces."}, "structure": {"cell": {"a": 5.776, "c": 5.686}, "sites": [["Mo", "2a", 0, 0, 0], ["Mo", "6c", 0.4876, 0.5124, 0.0096], ["N", "2b", "1/3", "2/3", 0.7374], ["N", "6c", 0.1664, 0.8336, 0.2641]], "relaxed_in": "RPBE", "starting_structure": "a measured one from the Crystallography Open Database", "before_relaxation": {"space_group": "P6_3mc", "cell": {"a": 5.737, "c": 5.619}, "sites": [["Mo", "2a", 0, 0, 0], ["Mo", "6c", 0.4885, 0.5115, 0], ["N", "2b", "1/3", "2/3", 0.73], ["N", "6c", 0.1676, 0.8324, 0.2575]]}}, "values": {"volume_Å3_per_atom": 10.27, "density_g_per_cm3": 8.89, "formation_energy_eV_per_atom": -0.226, "band_gap_eV": 0.0, "magnetic_order": "none"}, "measured": ["Measured at an unlisted temperature: a = 5.737 Å and c = 5.619 Å (Bull et al., Journal of Solid State Chemistry 177, 1488, 2004; COD 1532798). The relaxed volume is 2.6% larger. In the measured cell, the relaxed fractional coordinates put every atom within 0.04 Å of its measured place."], "notes_on_the_results": {"notes": ["Relaxed MoN: space group P6_3mc, 16 atoms in the primitive cell, 10.27 Å³ per atom, 8.89 g/cm³", "Neighbours: Mo1 has 6 N (3 at 2.14 and 3 at 2.24 Å) and 8 Mo (2 at 2.84 and 6 at 2.89 Å) [MoN₆ octahedron, angles 80 to 98°]. Mo2 has 6 N at 2.16 to 2.23 Å and 8 Mo at 2.67 to 3.10 Å [MoN₆ octahedron, angles 81 to 104°]. N1 has 6 Mo (3 at 2.19 and 3 at 2.21 Å). N2 has 6 Mo at 2.14 to 2.24 Å.", "Formation energy: −0.226 eV per atom, from bcc Mo (space group Im-3m) and N₂ molecules.", "Magnetism: no moments. No lower state came from starting with parallel spins.", "Band gap (RPBE): none, so it is a metal. The density of states at the Fermi level, averaged over about 0.1 eV, is 0.37 per eV per atom."]}, "run_times": {"this_calculation": ["RPBE single point, 4 runs (16 atoms): from 6 s (4×4×4 k-mesh, spin-polarised) to 12 s (6×6×6 k-mesh, spin-polarised, light settings) on 4 vCPUs (AMD EPYC), summing to 35 s.", "RPBE relaxation (16 atoms, 7×7×7 k-mesh, 9 steps): 21 s on 4 vCPUs (AMD EPYC).", "RPBE relaxation (16 atoms, 9×9×9 k-mesh, 5 steps): 10 s on 16 vCPUs (AMD EPYC).", "RPBE single point with band energies (16 atoms, 7×7×7 k-mesh, bands at 133 k-points): 8 s on 16 vCPUs (AMD EPYC).", "Together these used 8.5 vCPU-minutes."]}}